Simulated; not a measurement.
{"series": "Core levels after a step on hydroxylated monoclinic HfO₂(-111), with 2.3 terminal OH and 2.3 bridging OH per nm²: M(NMe₂)₄ binds at O–H and loses NMe₂ as HNMe₂", "what_changes": "the central atom M", "about": "These values are gathered from the members' own records, and the series may have further members that aren't given here. A pair of members is compared in the methods that have both. The methods disagree on it if two put it in opposite orders, each by more than any stated margin, and it's otherwise too close to tell if one is within that margin. Signs are counted likewise. A percentage is null where the mean size is within the margin. Agreement between methods doesn't show that they're right.", "quantities": [{"quantity": "N 1s binding energy from the clean face's vacuum level, in eV", "methods_and_checks": ["Plane-wave PAW DFT in VASP 6.6.1, as the difference of total energies with and without a core hole, corrected on a surface for the hole's periodic images. Each functional takes the same structure, which r²SCAN+rVV10 in our DFT code relaxed, mostly from a learned potential's proposal. Each element's binding energies are tied to one measured line, so the functionals' agreement on their size shows little, and it's their changes between members that test them. The runs have a frozen core, and on our test molecules r²SCAN's 2p shifts of Al, Si, P and S were on average 6 to 7% larger than all-electron PySCF's, by up to 0.6 eV, and some metals' were off by as large a share or more. A small shift whose initial- and final-state parts nearly cancel can be off by a larger one. A member with unlike atoms of an element gives the sort that its note names. Unless the quantity names an element, that atom can be of another element from one member to the next, as the one that binds comes first. Outside metals each face has its own zero, its vacuum level, so a change of binding energy between faces includes that of their potentials, and spectra wouldn't show it as it stands. Members can differ in their site and coverage, and their own records have the known errors."], "members": [{"member": "Sn", "note": "1s of N in C6H18N3Sn, bonded to 2 C and Sn, and to Hf of the surface; its sort is unchecked against measurements", "r²SCAN": 403.43, "HSE06": 403.56, "PBEsol": 403.55}, {"member": "Zr", "note": "1s of N in C6H18N3Zr, bonded to 2 C and Zr, and to Hf of the surface; its sort is unchecked against measurements", "r²SCAN": 403.03, "HSE06": 403.13, "PBEsol": 403.18}], "agreement": {"margin": 0.1, "all methods": {"on_each_member's_sign": {"agree": 2, "disagree": 0}, "on_each_pair's_order": {"agree": 1, "disagree": 0}}, "HSE06 against r²SCAN": {"on_each_member's_sign": {"agree": 2, "disagree": 0}, "on_each_pair's_order": {"agree": 1, "disagree": 0}, "mean_difference": 0.115, "mean_absolute_difference_as_percent_of_the_mean_size": 0.0, "mean_absolute_difference_in_changes_between_members_as_percent_of_their_mean_size": 7.5}, "PBEsol against r²SCAN": {"on_each_member's_sign": {"agree": 2, "disagree": 0}, "on_each_pair's_order": {"agree": 1, "disagree": 0}, "mean_difference": 0.135, "mean_absolute_difference_as_percent_of_the_mean_size": 0.0, "mean_absolute_difference_in_changes_between_members_as_percent_of_their_mean_size": 7.5}}}, {"quantity": "C 1s binding energy from the clean face's vacuum level, in eV", "methods_and_checks": ["Plane-wave PAW DFT in VASP 6.6.1, as the difference of total energies with and without a core hole, corrected on a surface for the hole's periodic images. Each functional takes the same structure, which r²SCAN+rVV10 in our DFT code relaxed, mostly from a learned potential's proposal. Each element's binding energies are tied to one measured line, so the functionals' agreement on their size shows little, and it's their changes between members that test them. The runs have a frozen core, and on our test molecules r²SCAN's 2p shifts of Al, Si, P and S were on average 6 to 7% larger than all-electron PySCF's, by up to 0.6 eV, and some metals' were off by as large a share or more. A small shift whose initial- and final-state parts nearly cancel can be off by a larger one. A member with unlike atoms of an element gives the sort that its note names. Unless the quantity names an element, that atom can be of another element from one member to the next, as the one that binds comes first. Outside metals each face has its own zero, its vacuum level, so a change of binding energy between faces includes that of their potentials, and spectra wouldn't show it as it stands. Members can differ in their site and coverage, and their own records have the known errors."], "members": [{"member": "Sn", "note": "1s of C in C6H18N3Sn, bonded to 3 H and N; its sort is unchecked against measurements", "r²SCAN": 290.39, "HSE06": 290.43, "PBEsol": 290.32}, {"member": "Zr", "note": "1s of C in C6H18N3Zr, bonded to 3 H and N; its sort is unchecked against measurements", "r²SCAN": 290.71, "HSE06": 290.74, "PBEsol": 290.68}], "agreement": {"margin": 0.1, "all methods": {"on_each_member's_sign": {"agree": 2, "disagree": 0}, "on_each_pair's_order": {"agree": 1, "disagree": 0}}, "HSE06 against r²SCAN": {"on_each_member's_sign": {"agree": 2, "disagree": 0}, "on_each_pair's_order": {"agree": 1, "disagree": 0}, "mean_difference": 0.035, "mean_absolute_difference_as_percent_of_the_mean_size": 0.0, "mean_absolute_difference_in_changes_between_members_as_percent_of_their_mean_size": 3.1}, "PBEsol against r²SCAN": {"on_each_member's_sign": {"agree": 2, "disagree": 0}, "on_each_pair's_order": {"agree": 1, "disagree": 0}, "mean_difference": -0.05, "mean_absolute_difference_as_percent_of_the_mean_size": 0.0, "mean_absolute_difference_in_changes_between_members_as_percent_of_their_mean_size": 12.5}}}, {"quantity": "shift from the substrate's own line, of a surface atom that the species has changed, in eV", "methods_and_checks": ["Plane-wave PAW DFT in VASP 6.6.1, as the difference of total energies with and without a core hole, corrected on a surface for the hole's periodic images. Each functional takes the same structure, which r²SCAN+rVV10 in our DFT code relaxed, mostly from a learned potential's proposal. Each element's binding energies are tied to one measured line, so the functionals' agreement on their size shows little, and it's their changes between members that test them. The runs have a frozen core, and on our test molecules r²SCAN's 2p shifts of Al, Si, P and S were on average 6 to 7% larger than all-electron PySCF's, by up to 0.6 eV, and some metals' were off by as large a share or more. A small shift whose initial- and final-state parts nearly cancel can be off by a larger one. A member with unlike atoms of an element gives the sort that its note names. Unless the quantity names an element, that atom can be of another element from one member to the next, as the one that binds comes first. Outside metals each face has its own zero, its vacuum level, so a change of binding energy between faces includes that of their potentials, and spectra wouldn't show it as it stands. Members can differ in their site and coverage, and their own records have the known errors."], "members": [{"member": "Sn", "note": "4f7/2 of surface Hf bonded to 6 O, and to N of the species; its own record has a doubt; its sort is unchecked against measurements. Its energy was slow to settle, probably as electrons drifted into a level that the hole pulls down, so every functional's value may include some or all of that transfer.", "HSE06": 0.11, "PBEsol": 0.04}, {"member": "Zr", "note": "4f7/2 of surface Hf bonded to 6 O, and to N of the species; its sort is unchecked against measurements", "r²SCAN": -0.04, "HSE06": -0.01}]}]}